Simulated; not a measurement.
{"subject": "Diffusion of one Fe adatom on monolayer h-BN", "series": ["Adatoms on monolayer h-BN, in which the adatom changes", "Fe adatoms on free-standing monolayers, in which the monolayer changes"], "substrate": "The cell has B₂₅N₂₅ and one adatom, in 12.50 × 12.50 Å at 60°, and is 15.5 Å high. The sheet is free-standing, with no atom held, and its unstrained r²SCAN+rVV10 lattice constant is 2.499 Å. The clean slab was relaxed in each semilocal method, also from one random shake, which found nothing lower by over 0.02 eV.", "method": {"r²SCAN+rVV10": "Plane-wave PAW in the DFT code, with a cutoff of 510 eV (the middle of a smooth one), 2 × 2 k-points centred on Γ, Gaussian smearing of 0.01 eV extrapolated to zero, and a dipole correction. Spin is collinear, with a free moment. Each site and saddle is converged to 0.03 eV/Å on DFT's own forces, and each saddle's DFT curvature along its path is negative or nearly zero, unless a doubt says otherwise. Forces had an SCF tolerance of 1e-6 eV an atom, which is looser than the default. Each energy had the default, and the program's search for lower electronic states.", "rev-vdW-DF2": "Converged in the same way at its own lattice constant (+0.4%), with a cutoff of 510 eV. Its points began at r²SCAN+rVV10's, and it had no search of its own for other sites or paths.", "PBEsol": "Converged in the same way at its own lattice constant (+0.2%), with a cutoff of 510 eV. r²SCAN+rVV10's points didn't give its barriers, so it had a search of its own, from those paths.", "HSE06+D3(BJ)": "Single points on r²SCAN+rVV10's structures, at 510 eV, with the search for lower electronic states. D3 has its published weights, under which its coefficients can jump along a path, so the barriers are HSE06's without it. Only each route's highest saddle was repeated.", "search": "The learned potential PET-OMat-S v1.0.0, corrected to this case's 58 r²SCAN+rVV10 points, proposed the structures. From 6 unlike places it found 2 sites and traced 1 path between sites. Exchange with the surface's atoms isn't covered. Every energy here is DFT's, but which sites a saddle joins, and the stability of each point in other directions, rest on that corrected potential.", "left_out": "The energies have no zero-point or thermal part, and no spin–orbit coupling. The cell is neutral, and the surface has no defects but those named."}, "known_errors": ["Against 87 measured barriers on flat faces, mostly of metals, r²SCAN+rVV10's median error is 26% (0.08 eV), more often too high than too low, which misses our mark of 20%. Between cases that share an adatom or a substrate and differ by over 0.1 eV, it has the right order in 169 of 186 pairs, with a mean error of 47% of the mean difference. The measurements have errors too, and those of different laboratories sometimes differ severalfold. Only 9 of them aren't on metals (Ge(001), Si(001), TiO2(110), graphene), and there the median error is 31% (0.09 eV), or 26% in PBEsol.", "Against 26 measured adsorption energies of metal atoms, nearly all on metals, r²SCAN+rVV10's median error is 26% (0.53 eV; always guessing the measured median gives 15%), and it binds too strongly in 21. That misses our mark of 10%.", "A harder search from other starts, begun on another potential, was made for 10 random cases of this sort. It changed 1 of 8 barriers by over 0.03 eV (+0.03 eV), and 1 more had a value in only one of the searches. Rearranged structures are only met by chance, and it met one over 0.1 eV below the usual search's lowest in none of those cases. In one its lowest site was 0.4 eV (15%) higher.", "In 5 random cases on sheets, a wider cell changed barriers by a mean of 0.01 eV (2% of their mean size) and at most 0.02 eV, and adsorption energies by a mean of 0.03 eV (1% of their mean size) and at most 0.08 eV. In 1 case the larger cell gave no barrier."], "meanings": "An adsorption energy is from the clean slab and the free atom, and is negative where the atom binds. A barrier for hopping is the highest saddle on the lowest route that was found from the adatom's lowest site to a copy of it, less that site's energy. A structure counts as rearranged, and not as a site, if an atom of the slab has left its place, or if the adatom lies over 2 Å below where it would touch the slab from above (by covalent radii).", "doubts": ["Some of these results are doubtful; see the notes after them."], "energies_eV": {"barrier for hopping, in the easiest direction": {"r²SCAN+rVV10": 0.015, "rev-vdW-DF2": 0.03, "PBEsol": 0.087, "HSE06": 0.116}, "adsorption energy": {"r²SCAN+rVV10": -0.39, "PBEsol": -0.567}}, "agreement_between_methods": ["The barrier for hopping spans 0.101 eV among these 4 methods, or 163% of their mean size.", "The adsorption energy spans 0.601 eV among these 4 methods, or 186% of their mean size.", "They disagree on the sign of the adsorption energy."], "rates_per_second": {"about": "At 25, 100, 250 and 400 °C, for crossing one copy of that saddle from the site that its barrier counts from, by transition-state theory with no tunnelling or recrossing. Every method takes r²SCAN+rVV10's prefactors, which treat the adatom alone, on a held slab, as a quantum harmonic oscillator. The prefactors haven't been checked against measurements, and an error of 0.1 eV in a barrier changes a rate 49-fold at 25 °C and 5.6-fold at 400 °C.", "hopping, in the easiest direction": {"prefactor": "1.5e12, 1.5e12, 1.5e12, 1.5e12 (from vibrations of 1.2, 1.7 and 3.8 THz at the site, and 1.2 and 4.2 THz across the saddle)", "note": "The barrier is under 3 kT from 25 °C in r²SCAN+rVV10 and rev-vdW-DF2, and from 100 °C in PBEsol, and from 250 °C in HSE06. The motion is then no longer by separate hops, and the rate is only a scale.", "r²SCAN+rVV10": "8.6e11, 9.7e11, 1.1e12, 1.2e12", "rev-vdW-DF2": "4.8e11, 6.1e11, 8.0e11, 9.2e11", "PBEsol": "5.2e10, 1.0e11, 2.2e11, 3.5e11", "HSE06": "1.7e10, 4.2e10, 1.2e11, 2.1e11", "fastest_over_slowest": "51, 23, 9.4, 5.7"}}, "routes_in_r²SCAN+rVV10": {"barrier for hopping, in the easiest direction": "Routes of this height span the whole plane. On the corrected potential one of them has 2 moves, of 1.4 and 1.4 Å, and advances by (1.2, -2.2) Å."}, "sites_and_saddles_in_r²SCAN+rVV10": {"lowest site": {"place": "0.4 Å from a bond's middle", "nearest_neighbours_A": "1 N at 2.21, 1 B at 2.42", "height_over_the_clean_slab's_outermost_atom_A": 2.35, "most_displaced_atom_of_the_slab": "B, by 0.19 Å", "adatom's_Bader_charge_e": 0.12, "adatom's_Hirshfeld_moment_muB": 3.93, "cell's_moment_muB": 4.0, "highest_filled_and_lowest_empty_level_at_the_sampled_k_points_from_the_vacuum_eV": {"r²SCAN+rVV10": [-4.02, -2.52], "HSE06+D3(BJ)": [-4.43, -2.03]}, "atoms_around_the_adatom_A": "Fe 0.00 0.00 0.00; N 0.00 -0.38 -2.17; B 0.00 1.09 -2.16; B 1.27 -1.10 -2.29; B -1.27 -1.10 -2.29; N 1.26 1.80 -2.28; N -1.26 1.80 -2.29; N 2.50 -0.37 -2.33; N -2.50 -0.37 -2.33; B 2.50 1.08 -2.32; B -2.50 1.08 -2.32; N 1.25 -2.54 -2.34; N -1.25 -2.54 -2.34; B 0.00 -3.26 -2.34; B -1.25 3.24 -2.33; B 1.25 3.24 -2.33"}, "saddle of the hop": {"energy_over_the_lowest_site_eV": 0.015, "place": "a hexagon's centre", "nearest_neighbours_A": "1 B at 2.35, 1 N at 2.35, 1 B at 2.37, 1 N at 2.47, 1 N at 2.49, 1 B at 2.50", "height_over_the_clean_slab's_outermost_atom_A": 1.91, "most_displaced_atom_of_the_slab": "N, by 0.05 Å", "adatom's_Bader_charge_e": 0.22, "adatom's_Hirshfeld_moment_muB": 3.86, "cell's_moment_muB": 4.0, "highest_filled_and_lowest_empty_level_at_the_sampled_k_points_from_the_vacuum_eV": {"r²SCAN+rVV10": [-3.99, -2.49], "HSE06+D3(BJ)": [-4.19, -2.16]}, "adatom's_rough_share_of_the_motion_along_the_path": 0.93, "atoms_around_the_adatom_A": "Fe 0.00 0.00 0.00; B 1.24 0.57 -1.91; N -0.02 1.30 -1.96; B -1.29 0.57 -1.91; N 1.23 -0.88 -1.95; N -1.28 -0.88 -1.95; B -0.02 -1.61 -1.92; B -0.02 2.74 -1.92; N 2.49 1.29 -1.92; N -2.53 1.29 -1.91; B 2.48 -1.60 -1.92; B -2.53 -1.60 -1.92; N -0.02 -3.05 -1.92; N 1.23 3.46 -1.91; N -1.27 3.46 -1.91; B 2.48 2.73 -1.91; B -2.53 2.73 -1.91"}}, "in_the_other_searches": {"PBEsol": {"lowest site": {"place": "a hexagon's centre", "nearest_neighbours_A": "3 B at 2.31, 3 N at 2.34", "size_of_the_adatom's_moment_muB": 3.8}, "saddle of the easiest hop": {"place": "0.4 Å from the site above N", "nearest_neighbours_A": "1 N at 2.17, 1 B at 2.26, 1 B at 2.61, 1 B at 2.68", "size_of_the_adatom's_moment_muB": 3.86}}}, "clean_surface": {"band_edges_on_a_Γ_centred_3x3_mesh_from_the_vacuum_eV": {"r²SCAN+rVV10": [-6.04, -0.84], "HSE06+D3(BJ)": [-6.57, -0.9]}, "the_same_at_the_k_points_of_the_adatom's_runs,_which_can_miss_the_edges": {"r²SCAN+rVV10": [-6.23, -0.84], "HSE06+D3(BJ)": [-6.77, -0.9]}}, "free_atom": {"moment_muB": {"r²SCAN+rVV10": 4.0, "rev-vdW-DF2": 4.0, "PBEsol": 4.0, "HSE06+D3(BJ)": 4.0}}, "notes_on_the_results": {"doubts": ["In HSE06 a saddle lies above the free atom, so the atom may leave the surface before it makes that hop."]}, "run_times": ["r²SCAN+rVV10 scan of a sheet's lattice constant in the DFT code (2 atoms): 7 s on 8 vCPUs (AMD EPYC).", "r²SCAN+rVV10 relaxation of a clean slab (50 atoms): 38 s on 16 vCPUs (AMD EPYC).", "search for sites and paths on the learned potential PET-OMat-S v1.0.0 (51 atoms): 63 s on 8 vCPUs (Intel Xeon).", "r²SCAN+rVV10 single points that steer the search in the DFT code, 4 runs (51 atoms): 13 to 25 s each on one H100.", "search for sites and paths on the learned potential PET-OMat-S v1.0.0, corrected to the DFT points so far, 9 runs (51 atoms): 58 to 153 s each on 8 vCPUs (AMD EPYC, Intel Xeon).", "r²SCAN+rVV10 points that settle a minimum, and its search for lower states, in the DFT code, 3 runs (51 atoms): 29 to 34 s each on one H100.", "r²SCAN+rVV10 points that settle a saddle, and its search for lower states, in the DFT code, 4 runs (51 atoms): 40 to 196 s each on one H100.", "r²SCAN+rVV10 single point of a clean slab, with the search for lower states, in the DFT code (50 atoms): 35 s on 16 vCPUs (AMD EPYC).", "r²SCAN+rVV10 states of a free atom in the DFT code (1 atoms): 74 s on 8 vCPUs (AMD EPYC).", "r²SCAN+rVV10 single point of a clean slab, for its band edges, in the DFT code (50 atoms): 6 s on one H200.", "r²SCAN+rVV10 single points for the adatom's vibrations in the DFT code, 2 runs (51 atoms): 22 to 27 s each on one H100.", "rev-vdW-DF2 scan of a sheet's lattice constant in the DFT code (2 atoms): 8 s on 8 vCPUs (AMD EPYC).", "rev-vdW-DF2 relaxation of a clean slab, 2 runs (50 atoms): 7 to 60 s each on 16 vCPUs (AMD EPYC).", "rev-vdW-DF2 single point of a clean slab, with the search for lower states, in the DFT code (50 atoms): 23 s on 16 vCPUs (AMD EPYC).", "rev-vdW-DF2 states of a free atom in the DFT code (1 atoms): 270 s on 8 vCPUs (AMD EPYC).", "rev-vdW-DF2 points that settle a minimum, and its search for lower states, in the DFT code, 2 runs (51 atoms): 48 to 100 s each on one H100.", "rev-vdW-DF2 points that settle a saddle, and its search for lower states, in the DFT code (51 atoms): 46 s on one H100.", "PBEsol scan of a sheet's lattice constant in the DFT code (2 atoms): 7 s on 8 vCPUs (AMD EPYC).", "PBEsol relaxation of a clean slab, 2 runs (50 atoms): 7 to 28 s each on 16 vCPUs (AMD EPYC).", "PBEsol single point of a clean slab, with the search for lower states, in the DFT code (50 atoms): 20 s on 16 vCPUs (AMD EPYC).", "PBEsol states of a free atom in the DFT code (1 atoms): 42 s on 8 vCPUs (AMD EPYC).", "PBEsol points that settle a minimum, and its search for lower states, in the DFT code, 2 runs (51 atoms): 23 to 47 s each on one H100.", "PBEsol points that settle a saddle, and its search for lower states, in the DFT code, 3 runs (51 atoms): 31 to 51 s each on one H100.", "PBEsol single points that steer the search in the DFT code, 3 runs (51 atoms): 11 to 20 s each on one H100.", "HSE06+D3(BJ) single point of a clean slab, with the search for lower states, in the DFT code (50 atoms): 27 s on one H200.", "HSE06+D3(BJ) states of a free atom in the DFT code (1 atoms): 283 s on 8 vCPUs (Intel Xeon).", "HSE06+D3(BJ) single point of a clean slab, for its band edges, in the DFT code (50 atoms): 14 s on one H200.", "HSE06+D3(BJ) single points, with the search for lower states, in the DFT code (51 atoms): 52 s on one H100."]}